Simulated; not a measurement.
{"formula": "Ag3Al2F9", "space_group": "R-3c", "property": "band gap", "method": {"name": "HSE06, without phonons or spin–orbit coupling, but for the values that name the coupling", "program": "dft"}, "notes": ["The change that spin–orbit coupling makes to the gap is from HSE06 made self-consistent with it.", "Coordinates of k are in the reciprocal axes of the conventional cell."], "values": {"band_gap_eV": 4.45, "gap_type": "indirect", "valence_top_at": "zone-boundary point k = (0.5, 0, 0.5)", "conduction_bottom_at": "Γ", "least_direct_gap_eV": 4.54, "least_direct_gap_at": "Γ", "band_gap_with_spin_orbit_eV": 4.32, "valence_top_with_spin_orbit_at": "near k = (0.06, 0.42, 0.27)", "least_direct_gap_with_spin_orbit_eV": 4.36}, "structure": {"cell": {"a": 9.382, "c": 13.345}, "sites": [["Ag", "18e", 0.3454, 0, 0.25], ["Al", "12c", 0, 0, 0.1502], ["F", "18e", 0.855, 0, 0.25], ["F", "36f", 0.0056, 0.1676, 0.4091]], "relaxed_in": "r²SCAN", "starting_structure": "a calculated one from the Alexandria database"}, "ground_state": {"method": "r²SCAN", "program": "dft", "energy_above_hull_meV_per_atom": 90, "band_gap_eV": 2.9, "magnetic_order": "none"}, "notes_on_the_results": {"on_the_method": {"known_error": "In our tests on ten ionic halides to which it gave 4 to 6 eV, HSE06 was 1.1 to 2.6 eV narrower than the measured band gap."}}, "run_times": {"this_property": ["HSE06 single point with band energies, 2 runs (28 atoms): 30 s (3×3×3 k-mesh, bands at 4 k-points) and 38 s (32 k-points, bands at 1 k-point) on 16 vCPUs (AMD EPYC).", "r²SCAN+SOC single point with band energies (28 atoms, 3×3×3 k-mesh, with a search for the band edges over many further k-points): 15 s on 16 vCPUs (AMD EPYC).", "HSE06+SOC single point with band energies (28 atoms, 3×3×3 k-mesh, bands at 2 k-points): 3.5 min on 32 vCPUs (AMD EPYC).", "Together these used 2.2 vCPU-hours."]}}